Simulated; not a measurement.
{"formula": "La4RuCd", "space_group": "F-43m", "property": "phonon spectrum", "method": {"name": "harmonic phonons by finite displacements in r²SCAN", "program": "Our DFT code for the forces and phonopy 4.13 for the interpolation, with our own scripts for the force constants and sums", "known_error": "In our tests of r²SCAN, 11 of 136 crystals with a measured structure had an imaginary mode, and in 7 crystals whose lowest mode was at 20i to 73i cm⁻¹, VASP's lay within 9 cm⁻¹ of it."}, "notes": ["The force constants are from frozen waves at 3 distinct wavevectors, on a superlattice that is at least 20 Å across. The softest waves were calculated again with more k-points.", "The electrons are smeared by 0.15 eV, which weakens any anomaly that comes from the Fermi surface.", "The zone's boundary is listed only where a wave doubles the cell.", "In a metal an imaginary mode can depend on the functional: in our test on a compound without moments, one of about 70i cm⁻¹ in r²SCAN was a real 75 in PBEsol.", "The k-points can move a metal's low modes far: in our tests a denser mesh raised one by half in one metal, and made a large imaginary one real in another.", "The dispersion's lines are in the reciprocal axes of the conventional cell, and run from Γ up to the wave that doubles the primitive cell. A point with * is interpolated, which is least sure for the lowest branches, and can make a real mode imaginary.", "A negative frequency is an imaginary one."], "caution": "Some of these results are doubtful; see the notes after them.", "structure": {"cell": {"a": 14.21}, "sites": [["La", "16e", 0.0961, 0.0961, 0.0961], ["La", "24f", 0.3088, 0, 0], ["La", "24g", 0.5613, 0.25, 0.25], ["Ru", "16e", 0.886, 0.886, 0.886], ["Cd", "16e", 0.3276, 0.3276, 0.3276]], "relaxed_in": "r²SCAN", "starting_structure": "a calculated one from the Materials Project"}, "values": {"has_imaginary_modes": true, "most_imaginary_frequency_cm-1": -27, "most_imaginary_at": "Γ", "highest_frequency_cm-1": 140, "optical_frequencies_at_gamma_cm-1": [-27, -27, -27, 40, 40, 40, 42, 42, 47, 47, 47, 49, 49, 49, 56, 56, 56, 56, 56, 56, 58, 58, 66, 66, 69, 69, 69, 73, 73, 73, 76, 76, 76, 81, 81, 81, 87, 87, 88, 88, 88, 88, 89, 89, 89, 89, 89, 89, 92, 92, 92, 98, 105, 105, 105, 105, 105, 105, 107, 107, 110, 111, 111, 111, 115, 124, 132, 132, 132], "frequencies_at_zone_boundary_cm-1": {"L": [-21, 20, 20, 27, 27, 37, 37, 39, 41, 41, 42, 47, 47, 49, 49, 49, 53, 53, 53, 57, 57, 57, 58, 60, 60, 64, 64, 65, 67, 67, 72, 72, 72, 74, 74, 76, 76, 77, 78, 78, 82, 82, 82, 82, 84, 85, 88, 89, 89, 91, 93, 93, 96, 96, 99, 99, 102, 102, 105, 105, 107, 109, 109, 111, 112, 114, 114, 115, 122, 133, 133, 140], "X": [15, 15, 29, 29, 33, 36, 39, 39, 40, 40, 41, 43, 43, 48, 49, 50, 50, 54, 54, 58, 58, 60, 61, 61, 64, 65, 66, 66, 68, 69, 70, 70, 74, 74, 75, 75, 76, 76, 76, 77, 79, 80, 80, 82, 83, 85, 87, 87, 87, 89, 89, 96, 97, 97, 97, 99, 102, 102, 104, 106, 106, 108, 110, 111, 112, 114, 117, 119, 119, 137, 137, 138]}, "dispersion_cm-1": {"(ζ, 0, 0)": {"ζ = 0": [-27, -27, -27, 0, 0, 0, 40, 40, 40, 42, 42, 47, 47, 47, 49, 49, 49, 56, 56, 56, 56, 56, 56, 58, 58, 66, 66, 69, 69, 69, 73, 73, 73, 76, 76, 76, 81, 81, 81, 87, 87, 88, 88, 88, 88, 89, 89, 89, 89, 89, 89, 92, 92, 92, 98, 105, 105, 105, 105, 105, 105, 107, 107, 110, 111, 111, 111, 115, 124, 132, 132, 132], "ζ = 1/2*": [-16, -16, 11, 16, 16, 35, 40, 40, 41, 42, 42, 43, 43, 49, 49, 49, 52, 53, 53, 56, 56, 59, 59, 61, 61, 63, 65, 65, 66, 67, 73, 73, 73, 75, 75, 76, 78, 78, 80, 83, 83, 84, 85, 85, 88, 89, 89, 89, 89, 90, 91, 92, 94, 94, 99, 102, 103, 103, 105, 106, 106, 106, 108, 110, 113, 114, 115, 115, 120, 135, 135, 135], "ζ = 1": [15, 15, 29, 29, 33, 36, 39, 39, 40, 40, 41, 43, 43, 48, 49, 50, 50, 54, 54, 58, 58, 60, 61, 61, 64, 65, 66, 66, 68, 69, 70, 70, 74, 74, 75, 75, 76, 76, 76, 77, 79, 80, 80, 82, 83, 85, 87, 87, 87, 89, 89, 96, 97, 97, 97, 99, 102, 102, 104, 106, 106, 108, 110, 111, 112, 114, 117, 119, 119, 137, 137, 138]}, "(ζ, ζ, 0)": {"ζ = 0": [-27, -27, -27, 0, 0, 0, 40, 40, 40, 42, 42, 47, 47, 47, 49, 49, 49, 56, 56, 56, 56, 56, 56, 58, 58, 66, 66, 69, 69, 69, 73, 73, 73, 76, 76, 76, 81, 81, 81, 87, 87, 88, 88, 88, 88, 89, 89, 89, 89, 89, 89, 92, 92, 92, 98, 105, 105, 105, 105, 105, 105, 107, 107, 110, 111, 111, 111, 115, 124, 132, 132, 132], "ζ = 1/2*": [-11, 9, 23, 24, 29, 36, 37, 38, 39, 43, 44, 44, 45, 48, 48, 51, 52, 52, 53, 56, 57, 58, 58, 60, 61, 63, 64, 67, 68, 69, 70, 74, 74, 75, 75, 76, 76, 78, 79, 80, 81, 82, 82, 83, 84, 84, 86, 88, 89, 90, 91, 92, 93, 96, 100, 100, 101, 103, 104, 105, 108, 108, 110, 111, 113, 114, 115, 117, 121, 133, 136, 138], "ζ = 1": [15, 15, 29, 29, 33, 36, 39, 39, 40, 40, 41, 43, 43, 48, 49, 50, 50, 54, 54, 58, 58, 60, 61, 61, 64, 65, 66, 66, 68, 69, 70, 70, 74, 74, 75, 75, 76, 76, 76, 77, 79, 80, 80, 82, 83, 85, 87, 87, 87, 89, 89, 96, 97, 97, 97, 99, 102, 102, 104, 106, 106, 108, 110, 111, 112, 114, 117, 119, 119, 137, 137, 138]}, "(ζ, ζ, ζ)": {"ζ = 0": [-27, -27, -27, 0, 0, 0, 40, 40, 40, 42, 42, 47, 47, 47, 49, 49, 49, 56, 56, 56, 56, 56, 56, 58, 58, 66, 66, 69, 69, 69, 73, 73, 73, 76, 76, 76, 81, 81, 81, 87, 87, 88, 88, 88, 88, 89, 89, 89, 89, 89, 89, 92, 92, 92, 98, 105, 105, 105, 105, 105, 105, 107, 107, 110, 111, 111, 111, 115, 124, 132, 132, 132], "ζ = 1/4*": [-24, -11, -11, 15, 15, 30, 39, 39, 39, 42, 42, 46, 47, 47, 49, 50, 50, 52, 52, 57, 57, 57, 60, 60, 60, 64, 64, 65, 68, 68, 72, 74, 74, 76, 76, 76, 80, 80, 81, 83, 84, 84, 84, 85, 85, 89, 89, 89, 90, 90, 92, 92, 94, 94, 101, 102, 102, 103, 105, 105, 105, 108, 108, 109, 113, 113, 114, 115, 122, 133, 133, 137], "ζ = 1/2": [-21, 20, 20, 27, 27, 37, 37, 39, 41, 41, 42, 47, 47, 49, 49, 49, 53, 53, 53, 57, 57, 57, 58, 60, 60, 64, 64, 65, 67, 67, 72, 72, 72, 74, 74, 76, 76, 77, 78, 78, 82, 82, 82, 82, 84, 85, 88, 89, 89, 91, 93, 93, 96, 96, 99, 99, 102, 102, 105, 105, 107, 109, 109, 111, 112, 114, 114, 115, 122, 133, 133, 140]}}, "density_of_states": {"bin_width_cm-1": 10, "percent_of_modes": [0, 2, 3, 5, 10, 11, 9, 13, 15, 7, 11, 8, 1, 4], "percent_imaginary": 1.3}, "mean_frequency_cm-1": null, "zero_point_energy_meV_per_atom": null, "vibrational_entropy_J_per_K_mol_atoms": null, "isochoric_heat_capacity_J_per_K_mol_atoms": null}, "ground_state": {"method": "r²SCAN", "program": "our DFT code", "energy_above_hull_meV_per_atom": 0, "magnetic_order": "none"}, "notes_on_the_results": {"notes": ["There are imaginary modes at 2 of the 3 wavevectors that were calculated. The lowest calculated mode is 27i cm⁻¹ at Γ. It has 53% of its kinetic energy on Ru and 47% on La. Ru moves furthest. So the crystal, as calculated, would distort at 0 K, unless zero-point motion prevents it. Heat can make such a structure stable, which harmonic phonons can't show.", "The sums over the modes don't count as values, since they need every mode to be real. With every imaginary mode, which is 1.3% of all, taken as a real one of the same size, the sums over the zone give a mean frequency of 75 cm⁻¹, a zero-point energy of 14.0 meV per atom, and at 298 K an entropy of 52.8 and a heat capacity of 24.6 J/(K·mol of atoms). The lowest gap in the spectrum runs from 124 to 132 cm⁻¹."]}, "run_times": {"this_property": ["Our DFT code, r²SCAN single point, 50 runs: from 50 s (24 atoms, 128 k-points) to 31 min (24 atoms, 8×8×8 k-mesh) on 16 vCPUs (Intel Xeon), summing to 7.1 h.", "phonopy, phonon spectrum and thermal properties from given force constants (24 atoms): 3 s on 4 vCPUs (Intel Xeon).", "phonopy, phonon density of states from given force constants (24 atoms): 4 s on 4 vCPUs (Intel Xeon).", "phonopy, phonon dispersion from given force constants (24 atoms): 1 s on 4 vCPUs (Intel Xeon).", "Together these used 113 vCPU-hours."]}}